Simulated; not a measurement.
{"formula": "Mo2FeCo3", "space_group": "P6_3/mmc", "property": "magnetic ground state among collinear orders", "method": {"name": "r²SCAN", "program": "dft", "known_error": "On metals of V to Ni other than oxides and halides in our tests, it told rightly whether a magnet has a net moment or is an antiferromagnet in 82 of 96, made strong magnets' net moments 14% too large on average, and gave moments to 13 of 22 that have no magnetic order. Its competing phases and elements may have used any of our builds. Put on one zero, their energies agreed within 0.13 meV per atom in nine of ten, but about one magnetic run in fifty ended in another state."}, "notes": ["The moments are spins alone, and a site's is that within a sphere whose radius is about 0.4 of its atom's shortest bond.", "Moments that are too large can reverse the polarisation's sign, as they do in iron.", "r²SCAN puts the magnetic metals Cr, Fe and Co too low in energy beside many of their compounds, so one that has been made can seem unstable, most of all where that element is among its competing phases.", "In our tests r²SCAN made most magnetic metals' net moments too large, a few by over half. A weak moment can be several times too large, and even a large one may not be real."], "caution": "Some of these results are doubtful; see the notes after them.", "values": {"magnetic_order": "ferromagnetic", "kind_of_order_is_decided_in_this_method": true, "net_moment_μB_per_formula_unit": 7.82, "magnetisation_T": 1.22, "site_moments_μB": {"Mo": 0.12, "Fe": 2.73, "Co": 1.76}, "spin_polarisation_at_fermi_level_percent": -37, "list_of_orders": [{"order": "parallel spins", "energy_meV_per_magnetic_atom": 0}, {"order": "spins opposed in 2/3 of the Co–Co pairs at 2.32 Å, none of the Co–Fe pairs at 2.36 Å and none of the Co–Co pairs at 2.44 Å", "energy_meV_per_magnetic_atom": 65}, {"order": "spins opposed in none of the Co–Co pairs at 2.32 Å, 1/3 of the Co–Fe pairs at 2.36 Å and 2/3 of the Co–Co pairs at 2.44 Å", "energy_meV_per_magnetic_atom": 112}, {"order": "Co opposed to Fe (spins opposed in none of the Co–Co pairs at 2.32 Å, all of the Co–Fe pairs at 2.36 Å and none of the Co–Co pairs at 2.44 Å)", "energy_meV_per_magnetic_atom": 230}]}, "structure": {"cell": {"a": 4.764, "c": 7.593}, "sites": [["Mo", "4f", "1/3", "2/3", 0.0561], ["Fe", "2a", 0, 0, 0], ["Co", "6h", 0.8292, 0.6584, 0.25]], "relaxed_in": "r²SCAN", "starting_structure": "a calculated one from the Alexandria database"}, "ground_state": {"method": "r²SCAN", "program": "dft", "energy_above_hull_meV_per_atom": 147}, "notes_on_the_results": {"notes": ["By their coarse meshes of k-points, the list's energies can be several meV off.", "The polarisation is averaged over about 0.1 eV, and is negative since it favours the minority spin.", "This is the lowest state found from 11 collinear starts. The list's distances and energies, per Fe or Co atom, are from rougher runs with fewer k-points, on the structure relaxed from parallel spins. With the two compared states relaxed and with the full k-points, the best other state lies 54 meV per Fe or Co atom higher. The list leaves out further states, from +136 up."]}}